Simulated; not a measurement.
{"formula": "Rb3NaAu2Bi2", "space_group": "Pm", "property": "band gap", "method": {"name": "HSE06, without phonons or spin–orbit coupling, but for the values that name the coupling", "program": "dft", "known_error": "In our tests on 56 compounds of Tl, Pb or Bi, HSE06 without spin–orbit coupling missed the measured gap by 0.5 eV on average, and was usually too wide."}, "notes": ["The change that spin–orbit coupling makes to the gap is from HSE06 made self-consistent with it.", "In our tests on 16 gaps under 4 eV, HSE06 with the coupling was 0.2 eV narrower than measured on average, and it can be 1 eV narrower in an ionic crystal.", "Coordinates of k are in the reciprocal axes of the conventional cell.", "The remaining notes are on the crystal's structure and ground state.", "The ground state's two gaps alone don't show whether spin–orbit coupling has inverted the bands."], "values": {"band_gap_eV": 1.07, "gap_type": "indirect", "valence_top_at": "zone-boundary point k = (0.5, 0, −0.5)", "conduction_bottom_at": "Γ", "least_direct_gap_eV": 1.14, "least_direct_gap_at": "Γ", "band_gap_with_spin_orbit_eV": 0.75, "least_direct_gap_with_spin_orbit_eV": 1.06}, "structure": {"cell": {"a": 6.323, "b": 6.681, "c": 7.028, "beta": 108.37}, "sites": [["Rb", "1a", 0, 0, 0], ["Rb", "1a", 0.3696, 0, 0.6883], ["Rb", "1b", 0.0425, 0.5, 0.2869], ["Na", "1b", 0.6837, 0.5, 0.6044], ["Au", "2c", 0.5142, 0.2611, 0.1653], ["Bi", "1a", 0.7803, 0, 0.435], ["Bi", "1b", 0.2753, 0.5, 0.8515]], "relaxed_in": "r²SCAN+rVV10", "starting_structure": "a calculated one from the Open Quantum Materials Database"}, "ground_state": {"method": "r²SCAN+rVV10", "program": "dft", "energy_above_hull_meV_per_atom": 24, "band_gap_eV": 0.88, "band_gap_with_spin_orbit_eV": 0.63, "magnetic_order": "none"}, "run_times": {"this_property": ["HSE06 single point with band energies, 3 runs (8 atoms): from 11 s (20 k-points, bands at 7 k-points) to 43 s (60 k-points, bands at 7 k-points) on 16 vCPUs, summing to 92 s.", "HSE06+SOC single point with band energies (8 atoms, 36 k-points, bands at 3 k-points): 82 s on 16 vCPUs (AMD EPYC).", "Together these used 46 vCPU-minutes."]}}